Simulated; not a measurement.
{"formula": "Mg2Ge", "space_group": "Fm-3m", "property": "point defect", "of": {"defect": "Ge vacancy"}, "method": {"name": "HSE06 supercell at one k-point, with the atoms held where r²SCAN left them after a search in PBEsol, and corrected for its size", "program": "VASP 6.6.1, with our DFT code for the band gap and the permittivities, and pydefect 0.10.1 for the correction", "known_error": "Seven anion vacancies' levels were 0.5 eV from measured ones on average."}, "notes": ["Charges from +4 to +2 were calculated, in a supercell of 48 atoms whose images lie 11.0 Å apart. There, at one mean-value k-point, away from Γ, VASP relaxed five defect structures with PBEsol, and then, with r²SCAN, the best at each charge that the defect held. A relaxation stops, often at its first step in the second functional, once it is predicted to gain under 4 meV more in the first or 8 meV in the second, and that gain is counted. One that runs out of steps may have up to 50 meV left. The size correction (after Kumagai and Oba) uses a static permittivity of 19.6.", "VASP then ran HSE06 on one of the defect's structures and on the perfect cell, with the atoms held. Those are the states that were stable in r²SCAN or might become so, and the hybrid hasn't tested any other charge. The valence-band top is the perfect cell's highest level, moved by r²SCAN's step from its k-point to the true top, and the gap of 0.5 eV is HSE06's by our DFT code.", "A shallow level's depth isn't the hybrid's own, since the model takes its mass and permittivity from the study in r²SCAN."], "caution": "Some of these results are doubtful; see the notes after them.", "values": {"host_band_gap_eV": 0.51, "stable_charges": [2, 1, 0], "further_charges_may_be_stable": true, "transition_levels": [{"charges": "+2/+1", "above_valence_band_eV": 0.48, "below_conduction_band_eV": 0.04, "kind": "shallow donor"}, {"charges": "+1/0", "above_valence_band_eV": 0.51, "below_conduction_band_eV": 0.0, "kind": "shallow donor"}]}, "structure": {"cell": {"a": 6.367}, "sites": [["Mg", "8c", 0.25, 0.25, 0.25], ["Ge", "4a", 0, 0, 0]], "relaxed_in": "r²SCAN", "starting_structure": "a measured one from the Crystallography Open Database"}, "ground_state": {"method": "r²SCAN", "program": "our DFT code", "energy_above_hull_meV_per_atom": 0, "magnetic_order": "none"}, "notes_on_the_results": {"notes": ["As the Fermi level rises through the gap, the defect's charge goes from +2 to +1, then 0. (+2/+1) is shallow: no supercell had that charge, and a hydrogen-like model with a calculated band mass of 0.26 free-electron masses binds it by roughly 0.037 eV. (+1/0) is shallow: no supercell had that charge, and a hydrogen-like model with a calculated band mass of 0.26 free-electron masses binds it by under 0.01 eV. No negative state was found to be stable in the gap.", "Counting from the valence-band top, the study from r²SCAN's energies, in the same gap, has (+2/+1) shallow, about 0.037 eV from the conduction-band bottom by a hydrogen-like model; (+1/0) shallow, under 0.01 eV from the conduction-band bottom by a hydrogen-like model.", "At a charge of +2, its 8 nearest Mg (at first 2.76 Å away) move about 0.05 Å outwards.", "No run was made at a charge of +1 and 0, so a deeper state there isn't ruled out. No run was made at a negative charge, since the search stops where PBEsol shows no level of the defect's own for more electrons, so such a state isn't ruled out.", "The remaining notes are on the crystal's structure and ground state.", "In r²SCAN, a gap as narrow as this crystal's is often half the real one, or less."]}, "run_times": {"this_property": ["Our DFT code, r²SCAN single point (3 atoms, 5×5×5 k-mesh): 3 s on 4 vCPUs (Intel Xeon).", "Our DFT code, HSE06 single point with band energies (3 atoms, 6×6×6 k-mesh, bands at 1 k-point): 9 s on 16 vCPUs (Intel Xeon).", "Our DFT code, r²SCAN single point with band energies (3 atoms, 7×7×7 k-mesh, bands at 4 k-points): 4 s on 4 vCPUs (Intel Xeon).", "Our DFT code, r²SCAN DFPT Γ-point phonons, permittivity and Born charges with their ground state (3 atoms, 6×6×6 k-mesh, 9×9×9 k-mesh for the density and further k-points of its own for the field's response): 27 s on 4 vCPUs (Intel Xeon).", "pydefect, finite-size charge corrections, 7 runs: 2 to 4 s each on 4 vCPUs (AMD EPYC), summing to 18 s.", "Its runs, timed or not, include those on the perfect crystal, and the semilocal search for the defect's structures."]}}